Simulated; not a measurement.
{"formula": "BaPaTaO6", "space_group": "P-31c", "property": "band gap", "method": {"name": "HSE06, without phonons or spin–orbit coupling, but for the values that name the coupling", "program": "dft", "known_error": "In our three tests on gaps that end in an empty f level, HSE06 without spin–orbit coupling lay 0 to 1.1 eV above the measured optical gap."}, "notes": ["HSE06's band edges were sought on its k-mesh, at points where the ground state's bands lie at or near their edges, and where its own levels pointed to a narrower gap. So a place that symmetry doesn't fix is usually taken from those bands, and is only rough.", "The change that spin–orbit coupling makes to the gap is from HSE06 made self-consistent with it.", "Coordinates of k are in the reciprocal axes of the conventional cell.", "The remaining notes are on the crystal's structure and ground state.", "Few compounds of Pa have been made, so a missing competing phase is likelier than usual."], "structure": {"cell": {"a": 5.678, "c": 11.064}, "sites": [["Ba", "2b", 0, 0, 0], ["Pa", "2c", "1/3", "2/3", 0.25], ["Ta", "2d", "2/3", "1/3", 0.25], ["O", "12i", 0.0232, 0.3944, 0.6503]], "relaxed_in": "r²SCAN", "starting_structure": "a calculated one from the Alexandria database"}, "values": {"band_gap_eV": 5.32, "gap_type": "indirect", "valence_top_at": "near k = (0.66, −0.33, 0.09)", "conduction_bottom_at": "M", "least_direct_gap_eV": 5.4, "least_direct_gap_at": "near k = (0.66, −0.33, 0.09)", "band_gap_with_spin_orbit_eV": 5.03, "least_direct_gap_with_spin_orbit_eV": 5.06}, "ground_state": {"method": "r²SCAN", "program": "dft", "energy_above_hull_meV_per_atom": 56, "band_gap_eV": 3.85, "band_gap_with_spin_orbit_eV": 3.54, "magnetic_order": "none"}, "run_times": {"this_property": ["HSE06 single point with band energies, 2 runs (18 atoms): 28 s (18 k-points, bands at 2 k-points) and 56 s (32 k-points, bands at 1 k-point) on 16 vCPUs.", "HSE06+SOC single point with band energies (18 atoms, 18 k-points, bands at 2 k-points): 3.4 min on 32 vCPUs (Intel Xeon).", "Together these used 2.2 vCPU-hours."]}}